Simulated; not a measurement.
{"formula": "NaPd2S3", "space_group": "P-3m1", "property": "spin–orbit splittings at the band edges", "method": {"name": "r²SCAN with spin–orbit coupling", "program": "dft", "known_error": "In our tests on 11 semiconductors with no atom heavier than tellurium, r²SCAN's split-off energies were typically 5% under the measured ones (in Carrier and Wei, arXiv:cond-mat/0403409), while its gaps are usually too narrow, and its spin splittings have had only one test against measurement (Sakano et al., arXiv:1205.3005)."}, "notes": ["The bands, and so the gap, were made self-consistent with spin–orbit coupling, with no atom moved.", "The crystal has an inversion, which with time reversal keeps every level twofold, so no band's spins are split.", "Coordinates of k are in the reciprocal axes of the conventional cell."], "structure": {"cell": {"a": 7, "c": 5.774}, "sites": [["Na", "2d", "1/3", "2/3", 0.4124], ["Pd", "1a", 0, 0, 0], ["Pd", "3e", 0.5, 0, 0], ["S", "6i", 0.1703, 0.8297, 0.7896]], "relaxed_in": "r²SCAN", "starting_structure": "a calculated one, made by putting other elements into a structure from the Materials Project or the Crystallography Open Database and relaxing it with the learned potential PET-OMat"}, "values": {"r²SCAN_gap_without_the_coupling_eV": 0.95, "r²SCAN_gap_with_the_coupling_eV": 0.92, "valence_top_at": "K", "conduction_bottom_at": "near k = (0.5, 0, 0.38)", "valence_split_off_energy_eV": 0.093, "valence_spin_splitting_meV": 0, "valence_spin_splitting_coefficient_α_eV_Å": 0, "conduction_spin_splitting_meV": 0, "conduction_spin_splitting_coefficient_α_eV_Å": 0}, "ground_state": {"method": "r²SCAN", "program": "dft", "energy_above_hull_meV_per_atom": 25, "magnetic_order": "none"}, "notes_on_the_results": {"notes": ["Without the coupling, the valence edge at K has three levels within 86 meV. With it, the second pair of levels there lies 80 meV lower than the first, and the third 152 meV lower. That fits one threefold level which the crystal field has split, with a split-off energy of 93 meV, though the levels' orbitals weren't examined.", "Without the coupling, the conduction edge isn't a threefold level that lies clear of the other bands, so it gets no split-off energy.", "The remaining notes are on the crystal's structure and ground state.", "At its size, the gap in r²SCAN is typically 20 to 40% too narrow, by our tests, and can be under half the real one."]}, "run_times": {"this_property": ["r²SCAN+SOC single point with band energies (12 atoms, 48 k-points, with a search for the band edges over many further k-points): 7 s on 16 vCPUs (AMD EPYC)."]}}